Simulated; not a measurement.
{"formula": "Ti3In2Ga", "space_group": "Cmmm", "property": "Bader charges", "method": {"name": "r²SCAN, with Bader's analysis of the density", "program": "our DFT code", "known_error": "In our tests on over 100 crystals, our DFT code's and VASP's mean charges of an element differed by 0.01 e in the median, and by about 0.3 e at most, in perchlorates, where our DFT code's match a calculation with all the electrons."}, "notes": ["A Bader charge is not an oxidation state: in a salt it's usually smaller, and in an alloy it also counts how the atoms share the space.", "Our own script averages the atoms' charges, and gives any maximum of the density on a bond between two like atoms of a non-metal or metalloid to those atoms.", "Electrons between the atoms, as in an electride, count as an atom's unless the density has a maximum there.", "The remaining notes are on the crystal's structure and ground state.", "r²SCAN can give a metal moments that are too large, or that the real one lacks, and can choose the wrong order."], "values": {"mean_charges_e": {"Ti": 0.88, "In": -0.86, "Ga": -0.93}, "mean_basin_volumes_Å3": {"Ti": 13.3, "In": 23.4, "Ga": 20.7}}, "structure": {"cell": {"a": 4.127, "b": 12.311, "c": 4.23}, "sites": [["Ti", "2a", 0, 0, 0], ["Ti", "4i", 0, 0.337, 0], ["In", "4j", 0, 0.1633, 0.5], ["Ga", "2c", 0.5, 0, 0.5]], "relaxed_in": "r²SCAN", "starting_structure": "a calculated one from the Alexandria database"}, "ground_state": {"method": "r²SCAN", "program": "our DFT code", "energy_above_hull_meV_per_atom": 47, "magnetic_order": "antiferromagnetic"}, "run_times": {"this_property": ["Our DFT code, r²SCAN single point with Bader charges (12 atoms, 384 k-points, spin-polarised): 41 s on 16 vCPUs (AMD EPYC)."]}}